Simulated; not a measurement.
{"formula": "CaLaCuGaO5", "space_group": "Cm", "property": "magnetic ground state among collinear orders", "method": {"name": "r²SCAN", "program": "dft", "known_error": "On insulators without a U in our tests, it told rightly whether a magnet has a net moment or is an antiferromagnet in 124 of 135, missed measured ordered moments by 0.4 μB on average, and gave an order to 9 of 22 that really have none. Its competing phases and elements may have used any of our builds. Put on one zero, their energies agreed within 0.13 meV per atom in nine of ten, but about one magnetic run in fifty ended in another state."}, "notes": ["The moments are spins alone, and a site's is that within a sphere whose radius is about 0.4 of its atom's shortest bond."], "caution": "Some of these results are doubtful; see the notes after them.", "values": {"magnetic_order": "antiferromagnetic", "kind_of_order_is_decided_in_this_method": true, "net_moment_μB_per_formula_unit": 0.0, "site_moments_μB": {"Cu": [0.51, -0.51]}, "list_of_orders": [{"order": "the ground state's order (spins opposed in all of the Cu–Cu pairs at 3.81 Å, none at 5.27 Å and all at 8.02 Å)", "energy_meV_per_magnetic_atom": -87}, {"order": "spins opposed in all of the Cu–Cu pairs at 3.81 Å, none at 5.27 Å and none at 8.02 Å", "energy_meV_per_magnetic_atom": -87}, {"order": "spins opposed in half of the Cu–Cu pairs at 3.81 Å, all at 5.27 Å and none at 8.02 Å", "energy_meV_per_magnetic_atom": -23}, {"order": "spins opposed in half of the Cu–Cu pairs at 3.81 Å, all at 5.27 Å and all at 8.02 Å", "energy_meV_per_magnetic_atom": -23}, {"order": "no moments", "energy_meV_per_magnetic_atom": 0}]}, "structure": {"cell": {"a": 7.627, "b": 16.072, "c": 5.289, "beta": 133.7}, "sites": [["Ca", "4b", 0, 0.1413, 0], ["La", "4b", 0.0449, 0.3537, 0.0379], ["Cu", "4b", 0.0254, 0.2492, 0.5169], ["Ga", "2a", 0.0867, 0, 0.6145], ["Ga", "2a", 0.4596, 0, 0.4814], ["O", "2a", 0.1454, 0, 0.0259], ["O", "2a", 0.4052, 0, 0.7862], ["O", "4b", 0.0979, 0.4003, 0.5488], ["O", "4b", 0.2706, 0.241, 0.0155], ["O", "4b", 0.2765, 0.2416, 0.5179], ["O", "4b", 0.4607, 0.4001, 0.4014]], "relaxed_in": "r²SCAN", "starting_structure": "a calculated one from the Alexandria database"}, "ground_state": {"method": "r²SCAN", "program": "dft", "energy_above_hull_meV_per_atom": 42}, "notes_on_the_results": {"notes": ["By their coarse meshes of k-points, the list's energies can be several meV off.", "Spins are opposed in all of the Cu–Cu pairs at 3.82 Å and in none at 5.29 Å. The spins form alternating (110) layers, 2.6 Å apart. The pairs that O bridges at over 140° are Cu–O–Cu at 3.82 Å (171 to 172°), all opposed.", "This is the lowest state found from 15 collinear starts. The list's distances and energies, per Cu, are from rougher runs with fewer k-points, on the structure relaxed from parallel spins. With the two compared states relaxed and with the full k-points, this state lies 92 meV per Cu below the state without moments. The list leaves out further states, from −21 up. In the list, the state at 0 is a metal.", "Without a U, the gap in r²SCAN of a compound with moments on an open d shell can be several times too narrow."]}}